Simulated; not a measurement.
{"formula": "Ca4Al6O13", "space_group": "I-43m", "property": "shifts of the vibrations at Γ with pressure", "method": {"name": "harmonic modes at Γ, from force constants by perturbation theory in r²SCAN, in cells with 2% less and more volume, with the shape and atoms relaxed", "program": "The DFT code, with our own scripts for the modes and their slopes", "known_error": "In our tests on 14 insulators without moments, half of 62 measured slopes, all under 10 cm⁻¹ per GPa, were met within 0.4, and nine in ten within 1.1."}, "notes": ["A Grüneisen parameter is −d ln ν/d ln V, and a slope is that times the frequency over the bulk modulus, both at zero pressure and 0 K.", "In our tests, two codes' Grüneisen parameters differed by up to 0.15 for lines above 170 cm⁻¹, and mostly by up to 0.4 for those from 90 to 150, and none under 90 was compared. For a line near 90 cm⁻¹ that pressure softens fast, they were −5.9 and −4.4.", "Polar modes are taken at their transverse frequencies.", "The remaining notes are on the crystal's structure and ground state.", "The gap in r²SCAN is typically 20 to 30% too narrow, by our tests."], "caution": "The crystal's structure or ground state is in some doubt; see the notes after the results.", "values": {"highest_mode_slope_cm-1_per_GPa": 6.0, "highest_mode_gruneisen_parameter": 0.7, "least_gruneisen_parameter_of_modes_from_50_cm-1": -9.9, "modes": [{"frequency_cm-1": 68, "symmetry": "T1", "allowed_in": "neither Raman nor infrared", "gruneisen_parameter": -9.9, "slope_cm-1_per_GPa": -6.6, "kinetic_energy_and_motion": "O 45%, Ca 39%, Al 15%"}, {"frequency_cm-1": 121, "symmetry": "T2", "allowed_in": "Raman and infrared", "gruneisen_parameter": -1.5, "slope_cm-1_per_GPa": -1.8, "kinetic_energy_and_motion": "O 66%, Ca 26%"}, {"frequency_cm-1": 182, "symmetry": "A2", "allowed_in": "neither Raman nor infrared", "gruneisen_parameter": -0.92, "slope_cm-1_per_GPa": -1.6, "kinetic_energy_and_motion": "Al 71%, O 29%"}, {"frequency_cm-1": 190, "symmetry": "T1", "allowed_in": "neither Raman nor infrared", "gruneisen_parameter": -0.74, "slope_cm-1_per_GPa": -1.4, "kinetic_energy_and_motion": "O 57%, Ca 28%, Al 15%"}, {"frequency_cm-1": 198, "symmetry": "E", "allowed_in": "Raman", "gruneisen_parameter": 0.87, "slope_cm-1_per_GPa": 1.7, "kinetic_energy_and_motion": "Ca 93%"}, {"frequency_cm-1": 201, "symmetry": "T2", "allowed_in": "Raman and infrared", "gruneisen_parameter": 0.58, "slope_cm-1_per_GPa": 1.2, "kinetic_energy_and_motion": "Ca 64%, O 26%"}, {"frequency_cm-1": 222, "symmetry": "A1", "allowed_in": "Raman", "gruneisen_parameter": 1.35, "slope_cm-1_per_GPa": 3.0, "kinetic_energy_and_motion": "O 54%, Ca 46%"}, {"frequency_cm-1": 225, "symmetry": "T2", "allowed_in": "Raman and infrared", "gruneisen_parameter": 0.23, "slope_cm-1_per_GPa": 0.5, "kinetic_energy_and_motion": "O 57%, Ca 35%"}, {"frequency_cm-1": 262, "symmetry": "E", "allowed_in": "Raman", "gruneisen_parameter": 0.28, "slope_cm-1_per_GPa": 0.7, "kinetic_energy_and_motion": "O 83%, Al 16%"}, {"frequency_cm-1": 281, "symmetry": "T1", "allowed_in": "neither Raman nor infrared", "gruneisen_parameter": 0.64, "slope_cm-1_per_GPa": 1.8, "kinetic_energy_and_motion": "Al 43%, O 38%, Ca 18%"}, {"frequency_cm-1": 309, "symmetry": "T2", "allowed_in": "Raman and infrared", "gruneisen_parameter": 1.23, "slope_cm-1_per_GPa": 3.8, "kinetic_energy_and_motion": "O 76%, Al 16%"}, {"frequency_cm-1": 316, "symmetry": "A1", "allowed_in": "Raman", "gruneisen_parameter": 0.83, "slope_cm-1_per_GPa": 2.6, "kinetic_energy_and_motion": "O 52%, Ca 48%"}, {"frequency_cm-1": 340, "symmetry": "T2", "allowed_in": "Raman and infrared", "gruneisen_parameter": 2.76, "slope_cm-1_per_GPa": 9.3, "kinetic_energy_and_motion": "O 77%, Ca 18%"}, {"frequency_cm-1": 390, "symmetry": "T1", "allowed_in": "neither Raman nor infrared", "gruneisen_parameter": 0.3, "slope_cm-1_per_GPa": 1.2, "kinetic_energy_and_motion": "Al 49%, O 38%"}, {"frequency_cm-1": 423, "symmetry": "T2", "allowed_in": "Raman and infrared", "gruneisen_parameter": 0.78, "slope_cm-1_per_GPa": 3.3, "kinetic_energy_and_motion": "O 50%, Al 44%"}, {"frequency_cm-1": 445, "symmetry": "T2", "allowed_in": "Raman and infrared", "gruneisen_parameter": 0.91, "slope_cm-1_per_GPa": 4.0, "kinetic_energy_and_motion": "O 54%, Al 34%"}, {"frequency_cm-1": 482, "symmetry": "E", "allowed_in": "Raman", "gruneisen_parameter": 0.35, "slope_cm-1_per_GPa": 1.7, "kinetic_energy_and_motion": "O 63%, Al 31%"}, {"frequency_cm-1": 562, "symmetry": "A1", "allowed_in": "Raman", "gruneisen_parameter": 1.48, "slope_cm-1_per_GPa": 8.3, "kinetic_energy_and_motion": "O 94%"}, {"frequency_cm-1": 571, "symmetry": "T1", "allowed_in": "neither Raman nor infrared", "gruneisen_parameter": 1.22, "slope_cm-1_per_GPa": 6.9, "kinetic_energy_and_motion": "O 71%, Al 28%"}, {"frequency_cm-1": 599, "symmetry": "E", "allowed_in": "Raman", "gruneisen_parameter": 1.31, "slope_cm-1_per_GPa": 7.8, "kinetic_energy_and_motion": "O 67%, Al 33%; stretches Al–O"}, {"frequency_cm-1": 679, "symmetry": "T2", "allowed_in": "Raman and infrared", "gruneisen_parameter": 0.96, "slope_cm-1_per_GPa": 6.4, "kinetic_energy_and_motion": "Al 63%, O 37%; stretches Al–O"}, {"frequency_cm-1": 718, "symmetry": "T2", "allowed_in": "Raman and infrared", "gruneisen_parameter": 0.92, "slope_cm-1_per_GPa": 6.5, "kinetic_energy_and_motion": "Al 55%, O 45%; stretches Al–O"}, {"frequency_cm-1": 793, "symmetry": "A2", "allowed_in": "neither Raman nor infrared", "gruneisen_parameter": 0.9, "slope_cm-1_per_GPa": 7.0, "kinetic_energy_and_motion": "O 71%, Al 29%; stretches Al–O"}, {"frequency_cm-1": 815, "symmetry": "T2", "allowed_in": "Raman and infrared", "gruneisen_parameter": 0.91, "slope_cm-1_per_GPa": 7.3, "kinetic_energy_and_motion": "O 72%, Al 28%; stretches Al–O"}, {"frequency_cm-1": 826, "symmetry": "T1", "allowed_in": "neither Raman nor infrared", "gruneisen_parameter": 0.91, "slope_cm-1_per_GPa": 7.5, "kinetic_energy_and_motion": "O 72%, Al 28%; stretches Al–O"}, {"frequency_cm-1": 852, "symmetry": "E", "allowed_in": "Raman", "gruneisen_parameter": 0.65, "slope_cm-1_per_GPa": 5.4, "kinetic_energy_and_motion": "O 83%, Al 17%; stretches Al–O"}, {"frequency_cm-1": 868, "symmetry": "T1", "allowed_in": "neither Raman nor infrared", "gruneisen_parameter": 0.7, "slope_cm-1_per_GPa": 6.0, "kinetic_energy_and_motion": "O 78%, Al 22%; stretches Al–O"}], "bulk_modulus_GPa": 101}, "structure": {"cell": {"a": 8.795}, "sites": [["Ca", "8c", 0.1538, 0.1538, 0.1538], ["Al", "12d", 0.25, 0.5, 0], ["O", "2a", 0, 0, 0], ["O", "24g", 0.1397, 0.1397, 0.4101]], "relaxed_in": "r²SCAN", "starting_structure": "a calculated one from the Materials Project"}, "ground_state": {"method": "r²SCAN", "program": "dft", "energy_above_hull_meV_per_atom": 38, "magnetic_order": "none"}, "notes_on_the_results": {"notes": ["A separate calculation of its harmonic spectrum, by frozen waves, found no imaginary mode at its own wavevectors.", "The remaining notes are on the crystal's structure and ground state.", "Learned potentials relaxed some other structures of this formula and put them higher, and DFT didn't calculate them, so one may still be lower."]}, "run_times": {"this_property": ["r²SCAN relaxation in a fixed cell, 3 runs (23 atoms, 5×5×5 k-mesh): from 8 s (1 step) to 15 s (4 steps) on 16 vCPUs (AMD EPYC), summing to 38 s.", "r²SCAN DFPT Γ-point phonons with their ground state, 3 runs (23 atoms, 3×3×3 k-mesh): 26 to 33 s each on 16 vCPUs (AMD EPYC), summing to 89 s.", "Together these used 34 vCPU-minutes."]}}